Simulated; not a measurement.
{"formula": "BaLa2CdO5", "space_group": "I4/mcm", "property": "electric field gradients and quadrupole couplings", "method": {"name": "r²SCAN", "program": "dft", "known_error": "In our tests on 74 crystals, 83 quadrupole couplings of various elements lay typically 10% from the measured ones, and within 25% four times in five, though small ones can be far off."}, "notes": ["The gradients are for atoms at rest. Vzz is the tensor's principal value of largest size. A coupling is the size of eQVzz/h, for the isotope's tabulated quadrupole moment Q (Stone, IAEA, INDC(NDS)-0833, 2021). A site's number counts its element's sites in the structure's order.", "The remaining notes are on the crystal's structure and ground state.", "The gap in r²SCAN is typically 20 to 30% too narrow, by our tests."], "caution": "Some of these results are doubtful; see the notes after them.", "values": {"sites": {"Ba": {"Vzz_1e21_V_per_m2": -7.23, "asymmetry": 0.0, "isotope": "137Ba", "quadrupole_coupling_size_MHz": 41.3, "highest_NQR_line_MHz": 20.6}, "La": {"Vzz_1e21_V_per_m2": -5.78, "asymmetry": 0.84, "Vzz_axis": "at right angles to c", "isotope": "139La", "quadrupole_coupling_size_MHz": 28.8, "highest_NQR_line_MHz": 5.7}, "Cd": {"Vzz_1e21_V_per_m2": -12.3, "asymmetry": 0.0}, "O1": {"Vzz_1e21_V_per_m2": 0.33, "asymmetry": 0.0, "isotope": "17O", "quadrupole_coupling_size_MHz": 0.206, "highest_NQR_line_MHz": 0.062}, "O2": {"Vzz_1e21_V_per_m2": 3.04, "asymmetry": 0.38, "isotope": "17O", "quadrupole_coupling_size_MHz": 1.88, "highest_NQR_line_MHz": 0.55}}}, "structure": {"cell": {"a": 6.942, "c": 12.258}, "sites": [["Ba", "4a", 0, 0, 0.25], ["La", "8h", 0.1744, 0.6744, 0], ["Cd", "4b", 0, 0.5, 0.25], ["O", "4c", 0, 0, 0], ["O", "16l", 0.1546, 0.6546, 0.3726]], "relaxed_in": "r²SCAN", "starting_structure": "a calculated one from the Alexandria database"}, "ground_state": {"method": "r²SCAN", "program": "dft", "energy_above_hull_meV_per_atom": 52, "magnetic_order": "none"}, "notes_on_the_results": {"notes": ["Where the asymmetry is near 1, Vzz's sign and axis say little."]}, "run_times": {"this_property": ["r²SCAN single point with electric field gradients (18 atoms, 147 k-points): 19 s on 4 vCPUs (Intel Xeon)."]}}